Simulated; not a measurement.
{"formula": "Nb3Pd", "space_group": "Cmmm", "property": "Bader charges", "method": {"name": "r²SCAN, with Bader's analysis of the density", "program": "our DFT code", "known_error": "In our tests on over 100 crystals, our DFT code's and VASP's mean charges of an element differed by 0.01 e in the median, and by about 0.3 e at most, in perchlorates, where our DFT code's match a calculation with all the electrons."}, "notes": ["Sites are numbered by element in the order of the structure's list, and are given only where an element's atoms differ by 0.05 e or more.", "A Bader charge is not an oxidation state: in a salt it's usually smaller, and in an alloy it also counts how the atoms share the space.", "Our own script averages the atoms' charges, and gives any maximum of the density on a bond between two like atoms of a non-metal or metalloid to those atoms.", "Electrons between the atoms, as in an electride, count as an atom's unless the density has a maximum there."], "values": {"mean_charges_e": {"Nb": 0.27, "Pd": -0.8}, "charges_of_unlike_sites_e": {"Nb1": 0.1, "Nb2": 0.35}, "mean_basin_volumes_Å3": {"Nb": 16.8, "Pd": 17.9}}, "structure": {"cell": {"a": 3.423, "b": 4.411, "c": 9.057}, "sites": [["Nb", "2a", 0, 0, 0], ["Nb", "4l", 0, 0.5, 0.2601], ["Pd", "2d", 0, 0, 0.5]], "relaxed_in": "r²SCAN", "starting_structure": "a calculated one from the Materials Project"}, "ground_state": {"method": "r²SCAN", "program": "our DFT code", "energy_above_hull_meV_per_atom": 16, "magnetic_order": "none"}, "notes_on_the_results": {"notes": ["The remaining notes are on the crystal's structure and ground state.", "An estimate puts this formula's other structure higher. It rests on a stored DFT result in VASP's r²SCAN, shifted by a fit to the scale of our DFT code's r²SCAN. Only the shift depends on a structure that a learned potential relaxed."]}, "run_times": {"this_property": ["Our DFT code, r²SCAN single point with Bader charges (4 atoms, 3,200 k-points): 28 s on 4 vCPUs (AMD EPYC)."]}}